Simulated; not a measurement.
{"reaction": "Ir(MeCp)(C2H4)2 + H2 → IrH(C2H4)2 + MeCpH", "what": "Exchange of MeCp in bis(ethylene)(methylcyclopentadienyl)iridium with H2, in the gas", "ligands": {"MeCp": "methylcyclopentadienyl", "C2H4": "ethylene"}, "about": "Each species is calculated as one uncharged molecule in vacuum, in its lowest form found, whatever its form in a real solid, liquid or vapour. Molecules are chosen to fill series, and some have never been made.", "series": ["Exchange of MeCp in M(MeCp)(C2H4)2 with H2, in the gas", "Exchange of X in Ir(C2H4)2X with H2, in the gas"], "method": {"program": "The DFT code, in Gaussian basis sets, with all electrons and scalar relativity (X2C).", "structures": "Shapes, conformers and spins were searched with the learned potential OrbMol-v2. The lowest few of each spin were then relaxed in PBE0-D3(BJ), which also gave the harmonic vibrations. That used x2c-TZVPPall on C and H, and the energies' basis on other atoms.", "energies": "Single points on those structures, each with a search for lower electronic states, in x2c-TZVPPall (quadruple zeta from K on) with added diffuse functions, and with no counterpoise correction. Open shells are unrestricted, and so is a singlet where that lowers it. Each species has the spin that is lowest in ωB97M-V, which is the main method. ωB97M(2) is a double hybrid. Its second-order term can fail badly for a partly filled d shell, above all in the first row.", "CCSD(T)": "On restricted Hartree–Fock orbitals, in x2c-TZVPPall, plus MP2's change on going to x2c-QZVPPall with added diffuse functions. Hf to Hg instead have cc-pwCVTZ-PP and cc-pwCVQZ-PP, with core potentials. The valence is correlated, with any shells just under it, and the rest is frozen. It isn't extrapolated to a complete basis.", "thermal_terms": "An ideal gas at 1 bar, of rigid rotors with PBE0-D3(BJ)'s unscaled harmonic vibrations. The entropy of modes under about 100 cm⁻¹ is damped by Grimme's formula. Only one conformer counts, so entropies and free energies of floppy molecules are rough. All the methods share these terms, and the spin–orbit shift.", "charges_and_bond_orders": "Intrinsic charges and spin populations come from the DFT code's own form of intrinsic atomic orbitals, and bond orders are Wiberg–Mayer indices in similar orbitals.", "spin_orbit_coupling": "Its shift is that of self-consistent two-component PBE0, in a triple-zeta basis with spin–orbit core potentials on heavy atoms. A light degenerate radical has its first-order lowering instead, and a free F, Cl or Br atom has its hydride's shift plus that lowering (an atom's from the DFT code's built-in PBE atom)."}, "check_against_measurements": "This reaction counts as unchecked, as the check had too few cases like it. On 30 measured exchange enthalpies (nearly all the mean, per ligand, of replacing all of a centre's halides, methyls or hydrides with HF or water), ωB97M-V is off by a mean of 5 kJ/mol (11%), and passes the marks that were set beforehand.", "check_of_the_search": "Of 139 random reactions that were searched again, with 2.5 times the effort and other random starts, 0 of 263 species and 2 of 32 saddles came out over 4 kJ/mol lower. The largest fall in a barrier was 41 kJ/mol (13%). The reaction enthalpies moved by a mean of 0.1 kJ/mol (0.04%). That leaves out 1 whose repeat hadn't ended.", "products_less_reactants": {"enthalpy_at_298_K_kJ_per_mol": {"ωB97M-V": 196.5, "PBE0-D3(BJ)": 186.9, "r²SCAN-D4": 177.8, "ωB97M(2)": 225.0, "CCSD(T)": 199.5}, "agreement": "The 5 values agree on its sign. They span 47 kJ/mol, or 24% of ωB97M-V's.", "its_parts_kJ_per_mol": {"ωB97M-V electronic energy": 188.4, "spin–orbit shift": 0.3, "PBE0-D3(BJ) zero-point energy": 11.3, "heating to 298 K": -3.5}, "PBE0-D3(BJ)_entropy_at_298_K_J_per_mol_K": 84, "ωB97M-V_Gibbs_energy_at_1_bar_kJ_per_mol": {"298 K": 171, "500 K": 154, "700 K": 137}, "D3(BJ)_dispersion's_part_of_PBE0's_value_kJ_per_mol": 24.0}, "barrier": {"path": "One step, in the reactant's spin, in which one molecule of the co-reactant binds to the centre, and passes a hydrogen to the leaving ligand's donor atom. No other mechanism was searched, and one may be faster. Oxidative addition followed by reductive elimination, a common path on a centre with d electrons to spare, wasn't searched.", "no_result": "The learned potential OrbMol-v2 found a saddle point, but neither PBE0-D3(BJ) nor ωB97M-V gave one from it that joins these reactants and products. That doesn't show that there is none."}, "species": [{"species": "Ir(MeCp)(C2H4)2", "name": "bis(ethylene)(methylcyclopentadienyl)iridium", "formula": "C10H15Ir", "spin": "singlet", "spins_tried": ["singlet", "triplet"], "starts_relaxed": {"by the learned potential": 38, "by DFT, until clearly higher": 7}, "in_PBE0-D3(BJ)": {"bonds_to_the_centre": [{"ligand": "MeCp", "count": 1, "binds": "by 5 of its 5 possible donor atoms", "distances_Å": {"Ir–C": [2.175, 2.228, 2.229, 2.24, 2.273]}, "sum_of_those_bonds'_orders": 1.27, "ligand's_intrinsic_charge_e": -0.32}, {"ligand": "C2H4", "count": 2, "binds": "by 2 of its 2 possible donor atoms", "distances_Å": {"Ir–C": [2.1, 2.106]}, "sum_of_those_bonds'_orders": 1.17, "ligand's_intrinsic_charge_e": -0.28}], "angles_degrees": {"C2H4–Ir–C2H4": [94], "C2H4–Ir–MeCp": [133, 134]}, "centre's_charge_e": {"intrinsic": 0.87, "Bader": 0.6}, "dipole_moment_D": 1.94, "highest_filled_level_eV": -5.83, "orbital_gap_eV": 5.65, "zero_point_energy_kJ_per_mol": 582.2, "entropy_at_298_K_J_per_mol_K": 451, "strongest_harmonic_infrared_bands_[cm⁻¹,km/mol]": [[1212, 33], [3049, 29], [3112, 75], [3125, 51], [3207, 62]], "atoms_Å": "Ir 0.000 0.000 0.000; C 0.285 1.715 1.394; C 0.289 0.541 2.189; C -0.635 0.219 3.310; C 1.383 -0.264 1.743; C 2.074 0.411 0.702; C 1.368 1.628 0.456; H -0.413 2.533 1.487; H -0.822 -0.854 3.372; H -1.594 0.723 3.185; H -0.208 0.536 4.265; H 1.642 -1.231 2.148; H 2.961 0.068 0.195; H 1.641 2.383 -0.265; C -1.685 -1.245 0.145; C -0.532 -2.033 -0.144; H -2.426 -1.097 -0.634; H -2.111 -1.262 1.144; H -0.415 -2.475 -1.127; H -0.083 -2.626 0.647; C -0.978 0.924 -1.612; C 0.017 0.019 -2.094; H -0.780 1.991 -1.641; H -2.027 0.679 -1.725; H -0.300 -0.908 -2.560; H 0.943 0.410 -2.504"}}, {"species": "H2", "name": "hydrogen", "formula": "H2", "smiles": "[H][H]", "spin": "singlet"}, {"species": "IrH(C2H4)2", "name": "bis(ethylene)hydridoiridium", "formula": "C4H9Ir", "spin": "singlet", "spins_tried": ["singlet", "triplet"], "starts_relaxed": {"by the learned potential": 38, "by DFT, until clearly higher": 3}, "in_PBE0-D3(BJ)": {"bonds_to_the_centre": [{"ligand": "H", "count": 1, "distances_Å": {"Ir–H": 1.525}, "bond_order": 0.92, "relaxed_force_constant_N_per_m": 357, "ligand's_intrinsic_charge_e": 0.02}, {"ligand": "C2H4", "count": 2, "binds": "by 2 of its 2 possible donor atoms", "distances_Å": {"Ir–C": [2.09, 2.13]}, "sum_of_those_bonds'_orders": 1.16, "ligand's_intrinsic_charge_e": -0.19}], "angles_degrees": {"C2H4–Ir–C2H4": [175], "C2H4–Ir–H": [93]}, "centre's_charge_e": {"intrinsic": 0.35, "Bader": 0.31}, "dipole_moment_D": 0.83, "highest_filled_level_eV": -5.64, "orbital_gap_eV": 4.05, "zero_point_energy_kJ_per_mol": 303.2, "entropy_at_298_K_J_per_mol_K": 354, "strongest_harmonic_infrared_bands_[cm⁻¹,km/mol]": [[432, 24], [983, 20], [1254, 62], [1532, 15], [3092, 16]], "atoms_Å": "Ir 0.000 0.000 0.000; H -0.621 1.202 -0.704; C 0.423 -1.398 -1.496; C 0.909 -0.153 -1.920; H 1.107 -2.124 -1.054; H -0.478 -1.828 -1.918; H 0.383 0.406 -2.683; H 1.962 0.092 -1.824; C 0.052 0.479 2.034; C -1.231 0.777 1.554; H 0.228 -0.456 2.566; H 0.772 1.262 2.249; H -2.056 0.091 1.718; H -1.525 1.806 1.387"}}, {"species": "MeCpH", "name": "1-methylcyclopentadiene", "formula": "C6H8", "smiles": "CC1=CC=CC1", "spin": "singlet"}], "run_times": ["search over shapes, conformers and spins, with the learned potential OrbMol-v2, 4 runs (2 to 26 atoms): 10 to 185 s each on 4 vCPUs (AMD EPYC).", "PBE0-D3(BJ) relaxations and vibrations, in the DFT code (26 atoms): 683 s on 16 vCPUs (AMD EPYC).", "single points in four functionals, with PBE0's charges and bond orders, in the DFT code (26 atoms): 204 s on 16 vCPUs (AMD EPYC).", "PBE0-D3(BJ) relaxations and vibrations, in the DFT code, 2 runs (2 to 14 atoms): 3 to 38 s each on 4 vCPUs (AMD EPYC).", "single points in four functionals, with PBE0's charges and bond orders, in the DFT code, 2 runs (2 to 14 atoms): 10 to 54 s each on 4 vCPUs (AMD EPYC).", "PBE0-D3(BJ) relaxations and vibrations, in the DFT code (14 atoms): 262 s on 8 vCPUs (AMD EPYC).", "single points in four functionals, with PBE0's charges and bond orders, in the DFT code (14 atoms): 244 s on 8 vCPUs (AMD EPYC).", "PBE0 single points without and with spin–orbit coupling, in the DFT code (26 atoms): 20 s on 8 vCPUs (AMD EPYC).", "CCSD(T) in a triple-zeta basis, and MP2 in a quadruple-zeta one, in the DFT code (26 atoms): 46 s on one H200.", "PBE0 single points without and with spin–orbit coupling, in the DFT code, 3 runs (2 to 14 atoms): 3 to 14 s each on 4 vCPUs (AMD EPYC).", "CCSD(T) in a triple-zeta basis, and MP2 in a quadruple-zeta one, in the DFT code (2 atoms): 3 s on 4 vCPUs (AMD EPYC).", "CCSD(T) in a triple-zeta basis, and MP2 in a quadruple-zeta one, in the DFT code, 2 runs (14 atoms): 27 to 85 s each on 16 vCPUs (AMD EPYC).", "search for the saddle point, with the learned potential OrbMol-v2 (28 atoms): 778 s on 4 vCPUs (AMD EPYC).", "PBE0-D3(BJ) saddle search and vibrations, in the DFT code (28 atoms): 605 s on 16 vCPUs (AMD EPYC).", "ωB97M-V saddle search, relaxations and vibrations, in the DFT code (28 atoms): 1,381 s on 16 vCPUs (AMD EPYC)."]}